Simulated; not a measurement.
{"material": "amorphous Al₄₇Hf₃₉Si₁₄ oxide", "nominal_atomic_percent": {"Al": 17.0, "Hf": 14.1, "O": 63.83, "Si": 5.06}, "how_its_cells_were_made": "The learned potential PET-MAD-S 1.6 cooled 6 melts of about 100 atoms (starting temperature 3900 to 4500 K) at 86 to 98 K/ps, with its pressure corrected to DFT's, to 45% of their starting temperature, and then to 300 K in a few ps. VASP, in r²SCAN+rVV10 without spin, then relaxed each glass's atoms and volume at 0 K. Springs kept the hot anions from pairing. So fast a quench leaves more disorder than a real glass has, and the composition may really crystallise or unmix.", "cell": "Number 1 of 6. One cell's values scatter about the glass's.", "atoms_in_the_cell": {"Al": 16, "Hf": 14, "O": 62, "Si": 5}, "structure": {"method": "A learned potential's quench, last relaxed in r²SCAN+rVV10 by our DFT code.", "cubic_cell_side_angstrom": 10.275, "positions_angstrom": {"Al": [[1.21, 4.87, 1.67], [0.42, 2.19, 3.14], [3.0, 2.61, 4.91], [0.69, 6.43, 6.63], [0.99, 8.22, 4.56], [3.86, 8.38, 4.33], [9.9, 0.01, 6.51], [7.17, 4.03, 4.52], [6.89, 1.47, 0.07], [6.15, 9.26, 2.4], [2.58, 5.63, 4.0], [9.56, 3.08, 0.39], [3.97, 7.43, 7.57], [0.44, 3.1, 6.23], [7.13, 4.34, 9.8], [8.4, 1.44, 4.93]], "Hf": [[2.53, 9.96, 6.91], [4.0, 4.51, 0.6], [8.39, 8.04, 4.34], [5.91, 7.03, 10.12], [1.83, 6.8, 9.61], [7.23, 9.18, 7.89], [9.12, 6.58, 9.96], [1.26, 9.22, 1.73], [5.29, 1.98, 8.1], [3.87, 9.61, 10.04], [3.48, 4.5, 7.14], [9.96, 10.21, 9.44], [2.09, 2.14, 9.26], [5.26, 1.0, 5.06]], "O": [[8.36, 9.99, 5.48], [0.09, 6.47, 8.34], [0.39, 6.24, 0.94], [4.16, 6.67, 3.89], [7.13, 7.46, 6.51], [4.05, 6.18, 9.45], [10.16, 8.37, 3.2], [2.71, 8.49, 8.44], [7.12, 4.72, 6.11], [3.0, 4.37, 5.17], [3.28, 0.9, 5.51], [7.41, 5.93, 0.64], [8.5, 6.04, 4.05], [5.98, 0.44, 6.85], [0.75, 5.26, 3.46], [3.83, 0.09, 1.67], [5.26, 8.38, 8.51], [5.35, 0.8, 9.73], [4.6, 2.8, 6.26], [5.8, 3.72, 0.54], [0.14, 2.07, 9.58], [2.86, 4.88, 2.36], [1.97, 4.68, 10.18], [7.91, 0.32, 9.32], [1.01, 9.69, 5.59], [6.74, 5.61, 8.52], [7.88, 9.45, 2.92], [9.49, 1.82, 6.27], [3.95, 3.43, 8.81], [9.67, 0.0, 1.24], [8.93, 3.61, 4.2], [0.32, 3.34, 1.8], [6.7, 0.63, 1.7], [6.94, 2.73, 8.89], [5.46, 8.66, 0.88], [6.49, 7.5, 3.23], [8.94, 4.43, 9.8], [0.02, 4.85, 5.95], [2.38, 6.16, 7.52], [3.8, 8.52, 6.1], [3.93, 2.14, 3.43], [4.99, 6.11, 1.51], [0.91, 0.53, 7.81], [1.87, 6.81, 5.16], [8.29, 2.11, 1.08], [9.25, 9.24, 7.76], [3.1, 2.51, 0.87], [7.68, 7.96, 9.42], [1.63, 1.03, 2.56], [2.38, 8.74, 3.47], [1.78, 3.19, 7.37], [4.9, 6.04, 6.81], [0.24, 8.36, 10.14], [9.2, 1.27, 3.37], [2.65, 8.07, 0.75], [9.9, 7.56, 5.67], [3.44, 0.86, 8.31], [6.84, 2.21, 4.66], [1.21, 2.6, 4.67], [1.86, 0.22, 10.26], [5.16, 9.6, 3.92], [5.99, 4.77, 3.54]], "Si": [[8.37, 0.58, 2.07], [9.71, 5.05, 4.37], [6.57, 5.97, 6.93], [3.18, 1.46, 2.13], [5.52, 6.2, 3.04]]}}, "density": {"method": "The volume that VASP's r²SCAN+rVV10 gave after the learned potential's quench.", "known_error": "It was 4% from the measured density (root mean square) in 45 oxide glasses and dense films.", "g_per_cm3": 6.22}, "thermal_conductivity": {"method": "Calculated by the harmonic theory of Allen and Feldman, in r²SCAN+rVV10 without spin, by our plane-wave PAW DFT code. That relaxed the cell's atoms again at its volume, to 0.003 eV/Å, and found its force constants by perturbation theory, at 500 eV and Γ. They were interpolated to 4×4×4 wavevectors, with the long-ranged forces of the Born charges. A mode's diffusivity sums its couplings to the others by the heat flux, and we gave that sum's delta function a Gaussian's standard deviation of 1.4 meV, which is four spacings of the lower half of the modes. The modes have Bose–Einstein statistics, and the structure is frozen at every temperature. Anharmonicity, the long free paths of sound waves, any electrons' heat and a film's interfaces are left out.", "known_error": "It usually reads low, and it failed its check on films. For about 55 bulk oxide glasses at room temperature, it gave a median 0.8 of the measured value, and 0.65 to 1.1 for eight in ten. About a quarter of those were measured as diffusivities, which we multiplied by our own heat capacities. For 19 oxide and nitride films the median was 0.8 too, but that range was 0.5 to 1.6, and it predicted the changes between one laboratory's films no better than assuming none. In–Zn and In–Ga–Zn oxides read 0.45 to 0.75, and no oxide of Hf or Zr could be checked. Other temperatures are nearly unchecked, and the cold values can be much lower still, as Si₃N₄'s was at 100 K.", "at_300_k_w_per_m_k": 0.931, "along_x_y_and_z_at_300_k_w_per_m_k": [0.995, 0.91, 0.889], "by_temperature_w_per_m_k": {"100 K": 0.377, "150 K": 0.573, "200 K": 0.729, "250 K": 0.845, "300 K": 0.931, "400 K": 1.04, "500 K": 1.11, "600 K": 1.15}}, "dielectric_response": {"method": "Perturbation theory in r²SCAN+rVV10 by our DFT code, on a shifted 2×2×2 mesh, with the ions' part from the harmonic modes at Γ. One soft mode can dominate that part in a cell.", "known_error": "These weren't themselves checked against measurements. In 356 oxide cells both constants were a median 2% above those of a method in VASP, whose static constant erred by about 25% against measured oxides. That one was 1.6 to 1.8 times too high for five of nine films with much La or Zr, and only 0.4 to 0.6 of the four highest measured constants, those of Nb₂O₅, SrTa₂O₆, LaLuO₃ and a bismuth borate.", "electronic_dielectric_constant": 3.5, "static_dielectric_constant": 13.4, "mean_born_charges_e": {"Al": 2.96, "Hf": 4.69, "O": -2.1, "Si": 3.46}}, "run_times": ["r²SCAN+rVV10 relaxation, perturbation theory with a field and Allen–Feldman sums in our DFT code (97 atoms): 526 s on 16 vCPUs (AMD EPYC)."]}